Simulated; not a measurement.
{"formula": "ScPt4Al3", "space_group": "R-3m", "property": "electric field gradients and quadrupole couplings", "method": {"name": "r²SCAN", "program": "dft", "known_error": "These runs use's own PAW data, which differ from the ground state's."}, "notes": ["The gradients are for atoms at rest. Vzz is the tensor's principal value of largest size. A coupling is the size of eQVzz/h, for the isotope's tabulated quadrupole moment Q (Stone, IAEA, INDC(NDS)-0833, 2021). A site's number counts its element's sites in the structure's order.", "Spin–orbit coupling is left out, which can move the gradients at and beside Pt. In our tests it moved some heavy elements' by next to nothing, and Bi's in Bi₂Se₃ by over half."], "caution": "Some of these results are doubtful; see the notes after them.", "structure": {"cell": {"a": 4.276, "c": 23.724}, "sites": [["Sc", "3a", 0, 0, 0], ["Pt", "6c", 0, 0, 0.1321], ["Pt", "6c", 0, 0, 0.3966], ["Al", "3b", 0, 0, 0.5], ["Al", "6c", 0, 0, 0.2495]], "relaxed_in": "r²SCAN", "starting_structure": "a calculated one from the Alexandria database"}, "values": {"sites": {"Sc": {"Vzz_1e21_V_per_m2": -0.91, "asymmetry": 0.0, "isotope": "45Sc", "quadrupole_coupling_size_MHz": 4.83, "highest_NQR_line_MHz": 1.04}, "Pt1": {"Vzz_1e21_V_per_m2": 0.62, "asymmetry": 0.0, "Vzz_axis": "along c (towards a neighbouring Al)"}, "Pt2": {"Vzz_1e21_V_per_m2": 8.28, "asymmetry": 0.0, "Vzz_axis": "along c (towards a neighbouring Al)"}, "Al1": {"Vzz_1e21_V_per_m2": -0.9, "asymmetry": 0.0, "isotope": "27Al", "quadrupole_coupling_size_MHz": 3.18, "highest_NQR_line_MHz": 0.953}, "Al2": {"Vzz_1e21_V_per_m2": 3.08, "asymmetry": 0.0, "isotope": "27Al", "quadrupole_coupling_size_MHz": 10.9, "highest_NQR_line_MHz": 3.27}}}, "ground_state": {"method": "r²SCAN", "program": "dft", "energy_above_hull_meV_per_atom": 90, "magnetic_order": "none"}, "notes_on_the_results": {"notes": ["By Löwdin's projections in the DFT code, Pt1's d orbitals hold 9.06 electrons, and dxy + dx²−y² − (dxz + dyz)/2 − dz² is −0.01, with z along the axis of Vzz; Pt2's d orbitals hold 9.06 electrons, and dxy + dx²−y² − (dxz + dyz)/2 − dz² is −0.06, with z along the axis of Vzz. These counts move charge from anions to cations, so they compare only between sites with like neighbours, and to about 0.03 electron. A positive imbalance makes Vzz more positive, but uneven p orbitals, which aren't counted, often outweigh it.", "The gradient at Pt1 and Pt2 is what is left of large parts that cancel.", "At Sc, Al1 and Al2, a coarser mesh of k-points may change the gradient by up to a quarter, or by 0.04 × 10²¹ V/m² where it is small.", "We haven't compared a gradient at Pt1 and Pt2 with measurement, so the known error doesn't cover it."]}, "run_times": {"this_property": ["r²SCAN single point with electric field gradients (8 atoms, 3,200 k-points): 61 s on 4 vCPUs (Intel Xeon).", "r²SCAN single point with electric field gradients on a coarser k-mesh as a check (8 atoms, 1,728 k-points): 35 s on 4 vCPUs (Intel Xeon).", "r²SCAN single point (8 atoms, 864 k-points): 16 s on 4 vCPUs (AMD EPYC).", "Together these used 7.5 vCPU-minutes."]}}